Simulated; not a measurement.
{"formula": "Sr3SbAs", "space_group": "P2_1/c", "property": "spin–orbit splittings at the band edges", "method": {"name": "r²SCAN with spin–orbit coupling", "program": "dft", "known_error": "In our tests on 11 semiconductors with no atom heavier than tellurium, r²SCAN's split-off energies were typically 5% under the measured ones (in Carrier and Wei, arXiv:cond-mat/0403409), while its gaps are usually too narrow, and its spin splittings have had only one test against measurement (Sakano et al., arXiv:1205.3005)."}, "notes": ["The bands, and so the gap, were made self-consistent with spin–orbit coupling, with no atom moved.", "The crystal has an inversion, which with time reversal keeps every level twofold, so no band's spins are split.", "The remaining notes are on the crystal's structure and ground state.", "Without spin–orbit coupling, a narrow gap in r²SCAN+rVV10 of a compound of Sb, Te, Hg or Tl can be too wide as well as too narrow."], "values": {"r²SCAN_gap_without_the_coupling_eV": 0.97, "r²SCAN_gap_with_the_coupling_eV": 0.95, "valence_top_at": "Γ", "conduction_bottom_at": "Γ", "valence_spin_splitting_meV": 0, "valence_spin_splitting_coefficient_α_eV_Å": 0, "conduction_spin_splitting_meV": 0, "conduction_spin_splitting_coefficient_α_eV_Å": 0}, "structure": {"cell": {"a": 9.286, "b": 8.591, "c": 8.911, "beta": 98.97}, "sites": [["Sr", "4e", 0.0545, 0.0062, 0.2206], ["Sr", "4e", 0.2677, 0.1136, 0.585], ["Sr", "4e", 0.3714, 0.7042, 0.483], ["Sb", "4e", 0.413, 0.0659, 0.2639], ["As", "4e", 0.0581, 0.7177, 0.0123]], "relaxed_in": "r²SCAN+rVV10", "starting_structure": "a calculated one from the Alexandria database"}, "ground_state": {"method": "r²SCAN+rVV10", "program": "dft", "energy_above_hull_meV_per_atom": 34, "magnetic_order": "none"}, "notes_on_the_results": {"notes": ["Without the coupling, neither edge is a threefold level that lies clear of the other bands, so no split-off energy is given.", "The remaining notes are on the crystal's structure and ground state.", "Another structure of this formula, one built by analogy with a form of Ca₃SbAs, in space group Pmmn, lies 28 meV per atom below the crystal."]}, "run_times": {"this_property": ["r²SCAN single point (20 atoms, 16 k-points): 23 s on 4 vCPUs (AMD EPYC).", "r²SCAN single point (20 atoms, 60 k-points): 16 s on 16 vCPUs (AMD EPYC).", "r²SCAN single point with band energies, 2 runs (20 atoms, 36 k-points): 12 s (bands at 6 k-points) and 41 s (bands at 88 k-points) on 16 vCPUs (AMD EPYC).", "r²SCAN+SOC single point with band energies (20 atoms, 24 k-points, with a search for the band edges over many further k-points): 45 s on 16 vCPUs (AMD EPYC).", "Together these used 32 vCPU-minutes."]}}